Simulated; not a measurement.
{"fragment": "C2H2", "formula": "C2H2", "covered_by": "Zn*, 16 in the cell, or 15.9 a nm²", "face": "Rh(111)", "about": "Part of a network of reactions for the thermal atomic layer deposition of Rh on itself. The slab was cut from the crystal at rev-vdW-DF2's lattice (a = 3.811 Å), and is 6.6 Å thick, with its lowest 50% of atoms held. In rev-vdW-DF2's tests of this slab with Cl, CO and an adatom, a finer k-mesh than the energies' moved an energy of adsorption by up to 0.01 eV (0.6%), a wider cell (where the site was the same) by 0.04 eV (2.1%), and more held layers by 0.06 eV (3.0%), where the percentages are of those energies' mean size. The clean slab has no moment in rev-vdW-DF2, but r²SCAN+rVV10 has a magnetic state that is 3 meV an atom lower, which isn't used.", "method": "Plane-wave PAW DFT in our DFT code. rev-vdW-DF2 made the structures and vibrations, from starts that learned potentials proposed, and r²SCAN+rVV10, optB88-vdW and RPBE are single points on those structures. optB88-vdW is close kin to rev-vdW-DF2, so their agreement shows little. RPBE has no dispersion, so it binds large fragments too weakly, to the slab and to each other. A star marks what is adsorbed. Energies are electronic, with no zero-point energy unless they say so. PET-MAD ran with D3 dispersion. The slab is Rh64, with its lowest 32 atoms held, in a cell of 1.01 nm² by 25 Å, with a dipole correction. Its k-mesh is 2×2 shifted for structures and 3×3 shifted for energies, which are extrapolated from a Gaussian smearing of 0.2 eV. Each energy had a search for lower electronic states. rev-vdW-DF2's also tested for a magnet, and the other methods have spin only where it found one. In a bond or a structure the slab's atoms are marked (s) and the layer's (l), and z is from the slab's highest atom under the layer alone. Atoms count as bonded within 1.22 times the sum of their covalent radii plus 0.1 Å, and hollows of different stacking aren't told apart. Wavenumbers are with the slab held still, so by the reduced mass the stretch of a bond to one of its atoms is too low, by up to about half where that atom is much the lighter. The layer is held still too, so the stretch of a heavy atom's bond to one of its light atoms can be several times too low. The layer serves as the surface. Its atoms stay near their places in the lowest arrangement found in which all touch the slab, and none of the slab's moves by over about 1.8 Å. Each energy is taken against that layer alone. Whatever the equation names is added to the whole layer. Whether such a layer would form, or last at a process's temperature, isn't tested here.", "the_layer_alone_in_rev-vdW-DF2": {"copies_by_their_bonds": {"Zn to 3 Rh": 16}, "contacts_of_bonding_length_between_copies": {"Zn–Zn": 48}}, "known_errors": ["Against 9 binding energies of H, O and small molecules on Ru, Rh and Ir, derived from measurements, the mean absolute error was 0.33 eV (29% of the mean size) in rev-vdW-DF2, 0.49 (43%) in r²SCAN+rVV10, 0.33 (29%) in optB88-vdW and 0.29 (25%) in RPBE. In rev-vdW-DF2, all of them were too strong. RPBE's error is mostly that of NH₃ and two alkanes, which it binds too weakly or not at all. In rev-vdW-DF2, 7 differences between them of over 0.2 eV (0.61 on average) were 25% off, and 100% had the right sign. So rev-vdW-DF2 missed our pass mark (0.2 eV and 25%, with differences under 50% off and 85% right in sign). Trends between faces are barely tested. No measured case had a halogen, a precursor or a large ligand, or was on Mo or a compound.", "That check is of clean faces. Among spectators only two values were checked, water's binding among O on Ru and CO's barrier to burning among O on Rh (with 0.44 of a layer, against the measured 0.5), and the mean absolute error was 0.18 eV (20% of the mean size) in rev-vdW-DF2, 0.33 (37%) in r²SCAN+rVV10, 0.18 (21%) in optB88-vdW and 0.27 (30%) in RPBE. These are too few for a pass.", "A lower arrangement may exist. A fragment that is no step's reactant has seldom had such a start.", "Of 161 random states and tops on covered faces, a search twice as long from another seed found one lower by over 0.1 eV for 29 (18%), by 1.12 eV at most, and only a higher one for 25. It found one for 1 of the 2 that had none.", "In 14 random cases with no spin in the narrower cells, VASP's r²SCAN+rVV10 gave the saddles' heights over their two ends within 0.008 eV of this program's on average (1.0% of their mean size), and 0.04 eV at worst."], "search": "The learned potential PET-MAD relaxed 40 starts, and then 16 changes to the lowest. Another learned potential relaxed the lowest again, with more starts. DFT relaxed 2 of the proposed structures.", "reaction": "C2H2(g) → C2H2*", "its_energy_eV": {"covered": {"rev-vdW-DF2": -0.64, "r²SCAN+rVV10": -0.94, "optB88-vdW": -0.6, "RPBE": 0.04, "range": "0.98 eV, 177% of their mean size (0.34 eV without RPBE)", "signs": "differ, but only by RPBE's"}, "clean": {"rev-vdW-DF2": -2.86, "r²SCAN+rVV10": -3.15, "optB88-vdW": -2.71, "RPBE": -2.1}}, "rise_from_the_clean_face_eV": {"rev-vdW-DF2": 2.22, "r²SCAN+rVV10": 2.21, "optB88-vdW": 2.11, "RPBE": 2.14, "range": "0.11 eV, 5% of their mean size (0.11 eV without RPBE)", "signs": "agree"}, "in_rev-vdW-DF2": {"bonded": "C to 2 Zn (×2)", "bonded_on_the_clean_face": "C to 2 Rh (×2)", "bonds_to_the_slab_Å": {"C1–Zn(l)": [2.02, 2.33], "C3–Zn(l)": [2.02, 2.33]}, "own_bonds_Å": {"C1–H2": 1.1, "C1–C3": 1.37, "C3–H4": 1.1}, "bader_charge_e": -0.73, "bader_charges_e": {"C1": -0.39, "H2": 0.03, "C3": -0.39, "H4": 0.03}, "work_function_eV": {"the_layer_alone": 4.66, "with_it": 4.45}, "wavenumbers_cm-1": "168 195 222 409 490 623 952 996 1169 1356 2934 2961", "structure_Å": "C1 0.00 0.00 3.82; H2 0.02 -0.67 4.70; C3 0.68 1.18 3.82; H4 1.28 1.50 4.70; Zn(l) 1.64 -0.16 2.18; Zn(l) -1.14 -0.25 2.18; Zn(l) 0.33 2.30 2.18"}, "run_times": ["a search for a fragment's layers with the learned potential PET-MAD (84 atoms): 1,088 s on 16 vCPUs (AMD EPYC).", "anneals by molecular dynamics, and relaxations with a learned potential, and not DFT (80 atoms): 96 s on one shared H100.", "relaxations with a learned potential, and not DFT, 2 runs (80 to 84 atoms): 1 to 9 s each on one shared H100.", "rev-vdW-DF2 relaxation of a slab in our DFT code, 4 runs (80 to 84 atoms): 43 to 111 s each on 16 vCPUs (AMD EPYC, Intel Xeon).", "rev-vdW-DF2 single point on a slab in our DFT code, with a search for lower electronic states, 4 runs (80 to 84 atoms): 45 to 1,047 s each on 16 vCPUs (AMD EPYC, Intel Xeon).", "a search for a fragment's poses with the learned potential PET-MAD (84 atoms): 102 s on 16 vCPUs (AMD EPYC).", "r²SCAN+rVV10 single point on a slab in our DFT code, with a search for lower electronic states, 2 runs (80 to 84 atoms): 224 to 419 s each on 16 vCPUs (AMD EPYC).", "optB88-vdW single point on a slab in our DFT code, with a search for lower electronic states, 2 runs (80 to 84 atoms): 72 to 186 s each on 16 vCPUs (AMD EPYC, Intel Xeon).", "RPBE single point on a slab in our DFT code, with a search for lower electronic states, 2 runs (80 to 84 atoms): 35 to 83 s each on 16 vCPUs (AMD EPYC).", "rev-vdW-DF2 force constants of an adsorbate by finite differences in our DFT code (84 atoms): 717 s on 16 vCPUs (Intel Xeon)."]}